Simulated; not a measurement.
{"formula": "YTiF6", "space_group": "Immm", "property": "magnetic ground state among collinear orders", "method": {"name": "r²SCAN+U (U = 1.4 eV on Ti)", "program": "dft", "known_error": "On oxides and halides with a U in our tests, it told rightly whether a magnet has a net moment or is an antiferromagnet in 158 of 184, missed measured ordered moments by 0.3 μB on average, and gave an order to 10 of 11 that really have none. Its competing phases and elements may have used any of our builds. Put on one zero, their energies agreed within 0.13 meV per atom in nine of ten, but about one magnetic run in fifty ended in another state."}, "notes": ["The moments are spins alone, and a site's is that within a sphere whose radius is about 0.4 of its atom's shortest bond.", "In our tests on five chlorides and bromides, the gap in r²SCAN with a U was up to 1.5 eV too narrow. We have tested no fluoride, whose gap may be several eV too narrow.", "A U can give moments to a compound with one d electron that really has none, as it does the metal SrVO₃, and VO₂, whose ions really pair.", "With a U, an order of the d orbitals can distort a crystal far more than it really does."], "caution": "Some of these results are doubtful; see the notes after them.", "values": {"magnetic_order": "ferromagnetic", "kind_of_order_is_decided_in_this_method": false, "net_moment_μB_per_formula_unit": 1.0, "magnetisation_T": 0.082, "site_moments_μB": {"Ti": 0.73}, "list_of_orders": [{"order": "spins opposed in none of the Ti–Ti pairs at 5.79 Å, all at 5.87 Å and none at 5.93 Å", "energy_meV_per_magnetic_atom": -0.2}, {"order": "spins opposed in none of the Ti–Ti pairs at 5.79 Å, half at 5.87 Å and all at 5.93 Å", "energy_meV_per_magnetic_atom": -0.2}, {"order": "spins opposed in all of the Ti–Ti pairs at 5.79 Å, half at 5.87 Å and none at 5.93 Å", "energy_meV_per_magnetic_atom": -0.2}, {"order": "spins opposed in all of the Ti–Ti pairs at 5.79 Å, half at 5.87 Å and all at 5.93 Å", "energy_meV_per_magnetic_atom": -0.1}, {"order": "parallel spins", "energy_meV_per_magnetic_atom": 0}]}, "structure": {"cell": {"a": 5.789, "b": 5.934, "c": 8.32}, "sites": [["Y", "2a", 0, 0, 0], ["Ti", "2c", 0.5, 0.5, 0], ["F", "4i", 0, 0, 0.2598], ["F", "8n", 0.2657, 0.26, 0]], "relaxed_in": "r²SCAN+U (U = 1.4 eV on Ti)", "starting_structure": "a calculated one from the Alexandria database"}, "ground_state": {"method": "r²SCAN+U", "program": "dft", "energy_above_hull_meV_per_atom": 56}, "notes_on_the_results": {"notes": ["By their coarse meshes of k-points, the list's energies can be several meV off.", "The lowest orders that were compared lie within 1 meV per magnetic atom of each other, so in this method the crystal would order only below about 10 K, if at all, unless other pairs of spins couple more strongly.", "The crystal's relaxation began in space group Fm-3m with 8 atoms in the primitive cell, and didn't keep that symmetry.", "The magnetic order is undecided, since the lowest states are too close to rank with confidence. One of them has opposed spins and no net moment, and the values are for another.", "No state is clearly lower than this one, of those found from six collinear starts. The list's distances and energies, per Ti, are from rougher runs with fewer k-points, on the structure relaxed from parallel spins. With the full k-points, and relaxed only where that promised a gain, the best other state lies 0.2 meV per Ti lower. That is so slight that parallel spins are shown by convention. The gap depends on the order: in r²SCAN+U and on the same k-points, another state, with opposed spins and no net moment, has a gap that is 0.07 eV wider. In the rougher runs, an opposed order at −0.2 meV per Ti has a gap in r²SCAN+U that is 0.13 eV wider than parallel spins'. The list leaves out the state without moments, which lies at +995.", "The electrons with a U may settle in several states, and this is the lowest that a search found in this cell. The orbitals with a U have less symmetry than the starting structure, and the atoms were free to follow. A run that starts from free atoms' orbitals, with high parallel spins, ends instead in a metal. That lies 77 meV per atom above the lowest state that a search of the orbitals finds, with both on a starting guess that a learned potential had relaxed and DFT hadn't."]}}